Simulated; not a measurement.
{"formula": "CaP4", "space_group": "P2_1/c", "property": "surface energy and band edges", "of": {"face": "(1 0 -2)", "termination": "P, with P at 0.10 Å and Ca at 0.79 Å beneath it as cut"}, "method": {"name": "r²SCAN on a slab, with HSE06 for the band edges that are marked so", "program": "dft", "known_error": "In our tests on ten faces, ionisation energies were on average 0.4 eV off in HSE06 and 0.8 in r²SCAN, and up to 1.1 and 1.7 too low (MgO), and seven faces' affinities 0.3 and 0.4 eV off on average, and up to 0.9 and 1.2; the surface energy is untested."}, "notes": ["The band edges given are the crystal's own.", "Broken P–P bonds may be left dangling, and a face that rebonds can have a far lower energy and other band edges.", "The surface stress is rough: in our test on one face of a metal, it went from 0.8 to 1.9 N/m with the mesh and the thickness.", "The cut breaks 5.9 Ca–P (2.88 Å) and 3.0 P–P (2.29 Å) bonds per nm², for the two new faces together.", "The slab is bare and stoichiometric. A learned potential (PET-OMat) chose its cut and starting positions, from which r²SCAN relaxed it, with its middle held. A reconstruction may have been missed."], "caution": "Some of these results are doubtful; see the notes after them.", "values": {"surface_energy_J_per_m2": 0.74, "ionisation_energy_eV": 4.23, "electron_affinity_eV": 3.64, "ionisation_energy_hse06_eV": 4.52, "electron_affinity_hse06_eV": 3.42, "work_function_eV": 4.05, "gap_at_face_eV": 0.0, "tensile_surface_stress_averaged_over_directions_N_per_m": -0.1, "outer_atoms_move_out_from_slab_middle_A": {"P": -0.03}}, "structure": {"cell": {"a": 5.722, "b": 5.239, "c": 7.814, "beta": 98.23}, "sites": [["Ca", "2a", 0, 0, 0], ["P", "4e", 0.2876, 0.2052, 0.7595], ["P", "4e", 0.4043, 0.5961, 0.1016]], "relaxed_in": "r²SCAN", "starting_structure": "a calculated one from the Alexandria database", "slab": {"atoms": 50, "thickness_A": 17.2, "surface_cell": {"a": 5.24, "b": 12.9, "gamma": 90.0}}}, "ground_state": {"method": "r²SCAN", "program": "dft", "energy_above_hull_meV_per_atom": 12, "magnetic_order": "none"}, "notes_on_the_results": {"notes": ["The face has states of its own at the Fermi level. Moments or a larger reconstruction could open a gap and lower the energy.", "HSE06 was run on a mesh that is coarse for a slab with no gap, so its band edges are less sure.", "The remaining notes are on the crystal's structure and ground state.", "At its size, the gap in r²SCAN is typically 20 to 40% too narrow, by our tests, and can be under half the real one."]}, "run_times": {"this_property": ["The learned potential PET-OMat, first guess at the structure, which DFT may not use (10 atoms): 13 s on 4 vCPUs (AMD EPYC).", "The learned potential PET-OMat, screening and relaxations of candidate slabs, 3 runs (at most 128 atoms): from 55 s (1 face) to 5.1 min (12 faces) on 16 vCPUs (AMD EPYC), summing to 7.5 min.", "r²SCAN relaxation in a fixed cell, 12 runs (cell with vacuum): from 20 s (30 atoms, 21 k-points, 5 steps) to 2.5 min (40 atoms, 28 k-points, 5 steps) on 16 vCPUs, summing to 11 min.", "r²SCAN single point, 22 runs: from 6 s (20 atoms, 75 k-points) to 2.5 min (60 atoms, 60 k-points, cell with vacuum) on 16 vCPUs, summing to 14 min.", "r²SCAN single point, 4 runs: from 12 s (10 atoms, 144 k-points) to 33 s (30 atoms, 8 k-points, cell with vacuum) on 4 vCPUs (AMD EPYC), summing to 83 s.", "HSE06 single point with band energies (10 atoms, 75 k-points, bands at 3 k-points): 17 s on 16 vCPUs (AMD EPYC).", "r²SCAN single point with band energies, 2 runs (10 atoms, bands at 1 k-point): 8 s (75 k-points) and 9 s (80 k-points) on 4 vCPUs (AMD EPYC).", "r²SCAN single point with band energies, 3 runs (cell with vacuum): from 52 s (40 atoms, 24 k-points, bands at 22 k-points) to 67 s (30 atoms, 30 k-points, bands at 38 k-points) on 16 vCPUs (AMD EPYC), summing to 2.9 min.", "HSE06 single point, 5 runs (cell with vacuum): from 31 s (20 atoms, 12 k-points) to 1.9 min (40 atoms, 8 k-points) on 16 vCPUs (AMD EPYC), summing to 5.4 min.", "Together these used 11 vCPU-hours.", "These runs were for 5 cuts of its faces together."]}}